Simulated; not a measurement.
{"property": "core-level binding energies and their shifts (XPS)", "surface": "bare NiSi(010), in the setting Pnma, whose b is the shortest axis", "species": "EtOH (ethanol), adsorbed whole. Its O is bonded to 1 Si of the surface.", "structure_from": "r²SCAN+rVV10 in our DFT code relaxed it, after a search with a learned potential. It's the lowest structure found in which the adsorbate stays whole, and its reactions, which may lead lower, weren't searched for. In that functional it lies at -1.20 eV from the clean slab and the free adsorbate.", "series": ["Core levels after adsorption of water and the alcohols, ROH, on bare NiSi(010), in the setting Pnma, whose b is the shortest axis, changing the group R", "Core levels after adsorption of ethyl compounds, EtX, on bare NiSi(010), in the setting Pnma, whose b is the shortest axis, changing the head group X", "Core levels after adsorption of EtOH on bare silicides and aluminides, changing the compound"], "slab": "The slab was cut from the bulk crystal, with 5 atomic layers. The lowest 2 are held at the bulk's places. Here its cell has 40 Ni, 40 Si, 2 C, O and 6 H in all, on 1.13 nm², which makes 0.89 of the added species per nm². This five-layer slab takes a (1×2) distortion of up to 0.5 Å, which is calculated and not a measured one, and an adsorbate can change it. The clean face is metastable, as a rearranged form of a slab of 80 atoms lies about 0.1 eV lower in r²SCAN+rVV10.", "definition": "A binding energy is the energy that takes one electron out of that atom's core shell, with the other electrons relaxed and the nuclei held, as in the main line of an X-ray photoelectron spectrum (XPS). It counts from the Fermi level. For a shift from a gas, the clean face's work function is added. A shift is this line less the other, so that a positive one is a higher binding energy. Its initial-state part is the change in the depth of the shell's Kohn–Sham level without a hole, and its final-state part is the rest, which is negative where the hole is better screened. Satellites, multiplets and vibrations are left out.", "method": "Plane-wave PAW DFT in VASP 6.6.1, in r²SCAN, RPBE and PBEsol, all on that one structure, with a cutoff of 450 eV, real-space projectors, Gaussian smearing of 0.15 eV, a shifted 3×3 mesh, and the Coulomb kernel cut off across the vacuum. The PAW files are Ni, Si_GW, C, O and H. Each energy is the difference of two self-consistent total energies, with and without the hole (ΔSCF). The hole is spherical and has no spin, and the rest of the core is frozen. The runs have no spin. The electron goes to the Fermi level. Our own classical correction, for a charge and its mirror image with the calculated dipole, takes out the repulsion of the hole's periodic images. Charges are Bader's, from critic2, and count the hole's own. They're only a rough guide to a shift, since a hole makes its atom's basin swell, and the border between two atoms of one element moves easily. So a species' gain of Bader electrons overstates what the hole draws from the slab, most of all where its atom is bonded to the surface. A bond here is a distance within about 0.4 Å of the sum of two covalent radii.", "scale": "The calculation gives only differences, so each functional is made to match one measured line of each element, which no shift depends on: O 1s at 539.9 eV in H2O gas (as given by Ozaki et al., 2016); C 1s at 290.84 eV in CH4 gas (as given by Wang and Chong, 2025); Si 2p3/2 at 107.1 eV in SiH4 gas (our estimate from the 107.3 eV that Ozaki et al., 2016 give for Si 2p, which we take for the doublet's centre); Ni 2p3/2 at 852.8 eV from the Fermi level in NiAl (as given by Hsu et al., 1988).", "known_errors": "Our lab check was on faces of metals, clean and with atoms or small molecules. r²SCAN missed 19 measured shifts of the substrate's own top atoms by 0.07 eV on average, or 20% of their mean size (RPBE by 0.06 eV and PBEsol by 0.06 eV), and by 0.1 at most, and had the right sign in 15 of the 15 of 0.2 eV or more. It missed 34 binding energies by 0.20 eV on average, or 0.05% (RPBE by 0.26 eV and PBEsol by 0.27 eV), and by 0.7 at most. In a change of those from one species or surface to another it missed by 0.29 eV, or 23% of the changes' mean size. That met our own marks. It had no case like this one, with such a species on this sort of substrate, so these values' errors may be larger. The scale of Ni is set in a metallic crystal, and carries over to other materials less well. On such scales r²SCAN's binding energies of gases were off from measurements by -0.1 to +0.1 eV for Sn, -1.2 to -0.3 eV for Ti, -1.1 to -0.3 eV for Cr, +0.3 to +0.4 eV for Fe and +0.2 to +0.9 eV for Co (at most 0.3%), and no other element was tested. A distance between such a line and another element's has that error too, and shifts between like compounds should be surer. On the molecules by which we chose the PAW files, r²SCAN's shifts differed on average from those of all-electron PySCF, whose whole core relaxes, by 0.03 eV for O (2%; 8 molecules; 0.05 eV in the final-state part alone), 0.05 eV for C (1%; 10 molecules; 0.03 eV in the final-state part alone), 0.18 eV for Si (7%; 6 molecules; 0.11 eV in the final-state part alone) and 0.08 eV for Ni (8%; 3 molecules; 0.23 eV in the final-state part alone). In tests on Al, Cu or Ru, a line moved by 0.02 eV on average and 0.07 at most with the holes twice as far apart, at the same coverage (6 holes, in PBEsol); by 0.01 eV on average and 0.02 at most with a finer k-mesh (6 holes, in PBEsol); by 0.04 eV on average and 0.14 at most with a cutoff of 600 eV and exact projectors (6 holes, in r²SCAN). At the top of a tall species the holes' distance moved one by 0.11 eV. No thicker slab of a metal was tested. No shift of a surface species from a free molecule was checked against measurements, and such a one also has the error of the face's vacuum level. The lines are for this coverage, and include the field of the species in the other cells. In three PBEsol tests outside metals, a quarter of the coverage moved a line by 0.14 to 0.37 eV, or 14 to 27% of the species' change to the vacuum level. A line also depends on its structure: bonds 0.02 Å shorter moved one molecule's Hf 4f by 0.22 eV.", "substrate": {"about": "Its own lines are of a hole in a supercell of 96 atoms of the bulk crystal, at the slab's calculated lattice. The scales' crystals have lattices of their own, so even a pure metal's line can differ a little from the one that sets its scale.", "binding_energy_eV": {"Ni 2p3/2": {"r²SCAN": 853.74, "RPBE": 853.68, "PBEsol": 853.66}, "Si 2p3/2": {"r²SCAN": 99.57, "RPBE": 99.68, "PBEsol": 99.77}}, "clean_face's_work_function_eV": {"r²SCAN": 4.72, "RPBE": 4.54, "PBEsol": 4.73}, "work_function_with_the_species_in_r²SCAN_eV": 3.92}, "lines": [{"line": "O 1s", "atom": "O1", "which_is": "O in EtOH, bonded to H and C, and to Si of the surface", "atoms_like_it_with_itself": 1, "bond_lengths_ang": {"H": [1.01], "C": [1.48], "surface Si": [1.85]}, "height_over_the_clean_face's_outermost_heavy_atom_ang": 1.6, "binding_energy_eV": {"r²SCAN": 533.88, "RPBE": 533.83, "PBEsol": 533.89}, "shifts": [{"from": "free EtOH's O bonded to H and C", "eV": {"r²SCAN": -0.16, "RPBE": -0.37, "PBEsol": -0.21}, "initial-state_part_in_r²SCAN_eV": 3.38, "final-state_part_in_r²SCAN_eV": -3.54}], "in_r²SCAN": {"bader_charge_without_and_with_the_hole_e": [-1.35, -0.87], "species'_gain_of_bader_electrons_with_the_hole": 0.47, "correction_for_the_hole's_images_already_included_eV": -0.02}}, {"line": "C 1s", "atom": "C2", "which_is": "C in EtOH, bonded to 2 H, O and C", "atoms_like_it_with_itself": 1, "bond_lengths_ang": {"H": [1.09, 1.09], "O": [1.48], "C": [1.5]}, "height_over_the_clean_face's_outermost_heavy_atom_ang": 2.7, "binding_energy_eV": {"r²SCAN": 287.08, "RPBE": 286.98, "PBEsol": 286.95}, "shifts": [{"from": "free EtOH's C bonded to 2 H, O and C", "eV": {"r²SCAN": -0.55, "RPBE": -0.74, "PBEsol": -0.68}, "initial-state_part_in_r²SCAN_eV": 1.92, "final-state_part_in_r²SCAN_eV": -2.47}], "in_r²SCAN": {"bader_charge_without_and_with_the_hole_e": [0.38, -0.66], "species'_gain_of_bader_electrons_with_the_hole": 0.47, "correction_for_the_hole's_images_already_included_eV": -0.06}}, {"line": "C 1s", "atom": "C3", "which_is": "C in EtOH, bonded to 3 H and C", "atoms_like_it_with_itself": 1, "bond_lengths_ang": {"H": [1.09, 1.09, 1.09], "C": [1.5]}, "height_over_the_clean_face's_outermost_heavy_atom_ang": 3.4, "doubt": "With a hole in every cell the work function is under 2 eV, so the species probably draws too many electrons. In one such test, putting the holes twice as far apart cut those by 30%, and the line by 0.11 eV.", "binding_energy_eV": {"r²SCAN": 285.62, "RPBE": 285.66, "PBEsol": 285.54}, "shifts": [{"from": "free EtOH's C bonded to 3 H and C", "eV": {"r²SCAN": -0.39, "RPBE": -0.52, "PBEsol": -0.5}, "initial-state_part_in_r²SCAN_eV": 1.47, "final-state_part_in_r²SCAN_eV": -1.86}], "in_r²SCAN": {"bader_charge_without_and_with_the_hole_e": [0.08, -1.12], "species'_gain_of_bader_electrons_with_the_hole": 0.31, "correction_for_the_hole's_images_already_included_eV": -0.17}}, {"line": "Si 2p3/2", "atom": "Si4", "which_is": "surface Si bonded to 4 Ni and Si, and to O of the species", "atoms_like_it_with_itself": 1, "bond_lengths_ang": {"Ni": [2.23, 2.33, 2.36, 2.41], "Si": [2.45], "species O": [1.85]}, "height_over_the_clean_face's_outermost_heavy_atom_ang": 0.0, "binding_energy_eV": {"r²SCAN": 100.03, "RPBE": 100.08, "PBEsol": 100.18}, "shifts": [{"from": "the substrate's own line", "eV": {"r²SCAN": 0.46, "RPBE": 0.41, "PBEsol": 0.41}, "initial-state_part_in_r²SCAN_eV": 0.35, "final-state_part_in_r²SCAN_eV": 0.11}], "in_r²SCAN": {"bader_charge_without_and_with_the_hole_e": [0.77, 0.06], "correction_for_the_hole's_images_already_included_eV": 0.0}}], "agreement_of_the_functionals": {"shifts_whose_sign_they_agree_on": 4, "shifts_whose_sign_they_disagree_on": 0, "their_mean_span": "0.14 eV, or 37% of the shifts' mean size"}, "clean_face's_top_atoms'_binding_energies_in_r²SCAN_eV": ["Si bonded to 4 Ni and Si, 0.0 Å deep: 98.99", "Si bonded to 5 Ni, 0.0 Å deep: 99.49", "Si bonded to 6 Ni and Si, 1.7 Å deep: 99.35"], "structure": {"about": "In Å, with z along the outward normal. The atoms with lines are numbered, and the rest of the species and the slab's nearest atoms follow.", "cell_ang": [[10.179, 0.0, 0.0], [0.0, 11.095, 0.0], [0.0, 0.0, 21.0]], "atoms": ["O1 0.00 0.00 0.00", "C2 0.54 0.79 1.12", "C3 -0.60 1.46 1.84", "Si4 -0.49 0.78 -1.60", "H -1.31 0.72 2.22", "H -1.12 2.16 1.18", "H -0.20 2.03 2.68", "H 1.25 1.51 0.70", "H 1.08 0.07 1.74", "H 0.60 -0.78 -0.21", "Ni -2.19 2.23 -1.64", "Si 2.09 -1.93 -1.49", "Ni -2.07 -0.28 -2.95", "Ni 0.39 2.97 -1.74", "Ni 0.48 -0.87 -3.07", "Si 1.41 1.34 -3.04", "Ni 0.37 -3.34 -1.60", "Ni 2.90 2.23 -1.61", "Si -1.20 3.24 -3.31", "Si -0.46 0.27 -4.82", "Si -3.69 1.35 -3.06"]}, "run_times": ["the ground state of a slab in VASP, in PBEsol and then RPBE and then r²SCAN (89 atoms): 1,223 s on 16 vCPUs (AMD EPYC).", "a core hole of a slab in VASP, in PBEsol and then RPBE and then r²SCAN, 4 runs (89 atoms): 1,203 to 2,208 s each on 16 vCPUs (AMD EPYC, Intel Xeon)."]}